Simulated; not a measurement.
{"formula": "MgGeN2", "space_group": "Pna2_1", "property": "thermal expansion", "method": {"name": "the quasi-harmonic approximation to first order (Grüneisen's relation), by finite displacements in r²SCAN", "program": "The DFT code for the forces and stresses, with our own scripts for the phonons and their sums", "known_error": "In our test of r²SCAN on 31 insulators without moments, mostly simple and all bonded in three dimensions, the mean coefficient near 300 K was typically 9% from the measured one, and nine in ten were within 20%, while the seven whose axes were compared, all uniaxial, were typically 1 × 10⁻⁶/K off along an axis and 4 at worst, which a crystal that expands more may exceed."}, "notes": ["The phonons are frozen waves at 4 special wavevectors, in supercells of up to 32 atoms, with the crystal pulled and pushed by up to 0.8%.", "The modes and the stiffness are kept as at 0 K, so above 300 K a real crystal's coefficient usually rises further than these do.", "The full quasi-harmonic approximation, which lets the crystal soften as it swells and here, as a simplification, takes each frequency as a straight line in the strain, tends to overshoot in insulators.", "The listed modes are at the volume of 0 K, and their Grüneisen parameters are for pressure from all sides. A single mode's is less sure than a group's, above all at a low frequency.", "Left out are defects, melting and other changes of phase, and any anharmonicity beyond the modes' shift with strain.", "A mean coefficient is over the directions, and at one temperature unless a range is named. The bulk moduli are Reuss's bound. Those at 0 and 300 K are the static lattice's at those temperatures' volumes, so they have only the softening that comes from swelling. The modes are grouped by frequency, and their Grüneisen parameters are weighted by heat capacity. Those, the thermal pressures and any compliances are at the volume of 0 K with zero-point motion, and the mean coefficient is the thermal pressure over three times the modulus there.", "Wavevectors q are in the reciprocal axes of the conventional cell.", "The remaining notes are on the crystal's structure and ground state.", "The gap in r²SCAN is typically 20 to 30% too narrow, by our tests."], "values": {"mean_linear_expansion_at_300_K_1e-6_per_K": 4.5, "expansion_by_axis_at_300_K_1e-6_per_K": {"a": 3.9, "b": 6.4, "c": 3.3}, "thermal_pressure_by_axis_at_300_K_MPa_per_K": {"a": 2.1, "b": 2.5, "c": 1.8}, "compliances_at_0_K_per_TPa": {"S11": 4.55, "S22": 4.96, "S33": 4.06, "S12": -1.87, "S13": -0.55, "S23": -1.19}, "mean_linear_expansion_by_temperature_1e-6_per_K": {"100 K": 0.7, "200 K": 2.9, "300 K": 4.5, "400 K": 5.5, "500 K": 6.1, "700 K": 6.6, "1000 K": 7.0, "1300 K": 7.1}, "mean_linear_expansion_from_300_to_1000_K_1e-6_per_K": 6.3, "fully_quasi_harmonic_expansion_at_300_K_1e-6_per_K": 4.6, "mean_gruneisen_parameter_at_300_K": 0.89, "mean_frequency_by_half_of_the_modes_cm-1": {"lower": 258, "upper": 626}, "gruneisen_parameter_by_half_of_the_modes": {"lower": 0.6, "upper": 1.4}, "part_of_mean_expansion_by_half_of_the_modes_1e-6_per_K": {"lower": 1.9, "upper": 2.6}, "thermal_pressure_at_300_K_MPa_per_K": 2.1, "zero_point_swelling_percent_of_volume": 0.81, "volume_at_300_K_Å3_per_atom": 11.85, "density_at_300_K_g_per_cm3": 4.38, "static_bulk_modulus_GPa": 162, "bulk_modulus_at_0_K_GPa": 158, "bulk_modulus_at_300_K_GPa": 157, "heat_capacity_at_constant_pressure_at_300_K_J_per_K_mol_atoms": 17.2, "specific_heat_at_300_K_J_per_g_K": 0.551, "calculated_wavevectors": [{"at": "q = (0, 1/2, 0)", "percent_of_zone": 25.0, "modes_as_cm-1_and_gruneisen_parameter": [[116, 0.2], [116, 0.2], [119, 0.2], [119, 0.2], [171, 0.96], [171, 0.96], [223, 0.35], [223, 0.35], [249, 0.58], [249, 0.58], [254, 0.45], [254, 0.45], [279, 0.82], [279, 0.82], [292, 0.64], [292, 0.64], [329, 1.15], [329, 1.15], [335, 0.95], [335, 0.95], [365, 1.28], [365, 1.28], [378, 1.13], [378, 1.13], [464, 1.55], [464, 1.55], [474, 1.6], [474, 1.6], [513, 1.53], [513, 1.53], [536, 1.43], [536, 1.43], [581, 1.38], [581, 1.38], [586, 1.45], [586, 1.45], [641, 1.35], [641, 1.35], [683, 1.19], [683, 1.19], [698, 1.25], [698, 1.25], [744, 1.17], [744, 1.17], [764, 1.14], [764, 1.14], [807, 1.06], [807, 1.06]]}, {"at": "q = (1/2, 1/2, 0)", "percent_of_zone": 25.0, "modes_as_cm-1_and_gruneisen_parameter": [[136, 0.0], [136, 0.0], [146, 0.2], [146, 0.2], [187, 0.08], [187, 0.08], [202, 0.55], [202, 0.55], [238, 0.37], [238, 0.37], [240, 1.0], [240, 1.0], [272, 0.53], [272, 0.53], [310, 0.81], [310, 0.81], [320, 0.84], [320, 0.84], [336, 1.1], [336, 1.1], [351, 1.26], [351, 1.26], [374, 1.27], [374, 1.27], [470, 1.74], [470, 1.74], [472, 1.48], [472, 1.48], [517, 1.6], [517, 1.6], [529, 1.52], [529, 1.52], [582, 1.38], [582, 1.38], [615, 1.4], [615, 1.4], [624, 1.37], [624, 1.37], [665, 1.15], [665, 1.15], [710, 1.22], [710, 1.22], [735, 1.17], [735, 1.17], [787, 1.08], [787, 1.08], [788, 1.11], [788, 1.11]]}, {"at": "q = (0, 1/2, 1/2)", "percent_of_zone": 25.0, "modes_as_cm-1_and_gruneisen_parameter": [[148, 0.1], [148, 0.1], [153, 0.1], [153, 0.1], [167, -0.5], [167, -0.5], [192, 0.01], [192, 0.01], [211, 0.45], [211, 0.45], [225, 0.69], [225, 0.69], [254, 1.06], [254, 1.06], [286, 0.58], [286, 0.58], [322, 0.77], [322, 0.77], [345, 1.09], [345, 1.09], [389, 1.23], [389, 1.23], [399, 1.12], [399, 1.12], [465, 1.86], [465, 1.86], [490, 1.66], [490, 1.66], [510, 1.54], [510, 1.54], [536, 1.4], [536, 1.4], [581, 1.5], [581, 1.5], [616, 1.3], [616, 1.3], [640, 1.31], [640, 1.31], [676, 1.13], [676, 1.13], [697, 1.28], [697, 1.28], [713, 1.24], [713, 1.24], [777, 1.11], [777, 1.11], [809, 1.03], [809, 1.03]]}, {"at": "q = (1/2, 1/2, 1/2)", "percent_of_zone": 25.0, "modes_as_cm-1_and_gruneisen_parameter": [[171, -0.05], [171, -0.05], [173, -0.07], [173, -0.07], [180, 0.24], [180, 0.24], [186, 0.27], [186, 0.27], [220, 0.27], [220, 0.27], [220, 0.38], [220, 0.38], [246, 0.61], [246, 0.61], [251, 0.49], [251, 0.49], [329, 1.11], [329, 1.11], [333, 1.06], [333, 1.06], [385, 1.27], [385, 1.27], [387, 1.27], [387, 1.27], [480, 1.75], [480, 1.75], [490, 1.62], [490, 1.62], [510, 1.66], [510, 1.66], [547, 1.43], [547, 1.43], [609, 1.39], [609, 1.39], [615, 1.42], [615, 1.42], [642, 1.18], [642, 1.18], [658, 1.12], [658, 1.12], [695, 1.25], [695, 1.25], [711, 1.23], [711, 1.23], [786, 1.09], [786, 1.09], [802, 1.07], [802, 1.07]]}]}, "measured": ["Measured: density 4.41 g/cm³ (X-ray density, X-ray powder diffraction)."], "structure": {"cell": {"a": 5.497, "b": 6.606, "c": 5.171}, "sites": [["Mg", "4a", 0.0849, 0.1234, 0], ["Ge", "4a", 0.0736, 0.6258, 0.0078], ["N", "4a", 0.0598, 0.6066, 0.3673], ["N", "4a", 0.1006, 0.1439, 0.406]], "relaxed_in": "r²SCAN", "starting_structure": "a calculated one from the Materials Project"}, "ground_state": {"method": "r²SCAN", "program": "dft", "energy_above_hull_meV_per_atom": 0, "magnetic_order": "none"}, "notes_on_the_results": {"notes": ["As a check, a set that samples the zone more coarsely (2 special wavevectors, in supercells of up to 32 atoms) gives a mean coefficient of 4.6 × 10⁻⁶/K and a mean Grüneisen parameter of 0.90. Along an axis the two sets' coefficients differ by up to 0.6 × 10⁻⁶/K. Both sets were chosen by the learned potentials PET-OMAD and PET-MAD, which give 5.4 and 4.6 × 10⁻⁶/K for the mean coefficient, on structures that the potentials relaxed and DFT didn't.", "In the coarser set of wavevectors, the Grüneisen parameters of the groups of modes differ by up to 0.01, and their mean frequencies by up to 1%.", "Modes with a negative Grüneisen parameter cancel 1% of what the rest adds to the mean coefficient. In the coarser set that share is 2%.", "In DFT the crystal has no imaginary mode at the wavevectors that were calculated for these numbers, near the volume that zero-point motion gives it. It is stable throughout the zone in the learned potentials PET-OMAD, PET-MAD and PET-OMat, on structures that the potentials relaxed and DFT didn't.", "A separate calculation of its harmonic spectrum, by frozen waves, found no imaginary mode at its own wavevectors.", "The remaining notes are on the crystal's structure and ground state.", "An estimate puts this formula's other structure higher. It rests on a stored DFT result in the DFT code's r²SCAN+rVV10, shifted by a fit to the scale of the DFT code's r²SCAN. Only the shift depends on a structure that a learned potential relaxed."]}, "run_times": {"this_property": ["The learned potential PET-OMAD, relaxation, and quasi-harmonic phonons in supercells (16-atom unit cell): 2.6 min on 4 vCPUs (Intel Xeon).", "The learned potential PET-MAD, relaxation, and quasi-harmonic phonons in supercells (16-atom unit cell): 3.0 min on 4 vCPUs (Intel Xeon).", "The learned potential PET-OMat, relaxation, and quasi-harmonic phonons in supercells (16-atom unit cell): 2.6 min on 4 vCPUs (Intel Xeon).", "r²SCAN single point, 38 runs (16 atoms, 120 k-points): 17 to 30 s each on 4 vCPUs (AMD EPYC), summing to 13 min.", "r²SCAN single point, 288 runs (32 atoms): from 11 s (36 k-points) to 26 s (48 k-points) on 16 vCPUs (AMD EPYC), summing to 88 min.", "Together these used 25 vCPU-hours."]}}